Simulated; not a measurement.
{"formula": "Bi4Ge3O12", "space_group": "I-43d", "property": "point defect", "of": {"defect": "N on O's site"}, "method": {"name": "HSE06 supercell at one k-point, with the atoms held where r²SCAN left them after a search in PBEsol, and corrected for its size", "program": "VASP 6.6.1, with our DFT code for the band gap and the permittivities, and pydefect 0.10.1 for the correction", "known_error": "Only two deep acceptors' levels were checked, which were 0.06 and 0.13 eV deeper than measured."}, "notes": ["Charges from +1 to −1 were calculated, in a supercell of 76 atoms whose images lie 10.5 Å apart. There, at one k-point, VASP relaxed eight defect structures with PBEsol, and then, with r²SCAN, the best at each charge that the defect held. A relaxation stops, often at its first step in the second functional, once it is predicted to gain under 4 meV more in the first or 8 meV in the second, and that gain is counted. One that runs out of steps may have up to 50 meV left. The size correction (after Kumagai and Oba) uses a static permittivity of 15.5.", "Each charge's spin was chosen in PBEsol, at a k-point that splits degenerate levels, so a higher one may be the true one. Only the nearest neighbours are listed, so longer bonds may be left out.", "In such a compound of Bi, HSE06's gap may be too wide as well as too narrow, and the levels' depths err with it.", "The remaining notes are on the crystal's structure and ground state.", "With spin–orbit coupling a gap in r²SCAN is usually too narrow, so it needn't be nearer the real one than the gap without."], "caution": "The crystal's structure or ground state is in some doubt; see the notes after the results.", "structure": {"cell": {"a": 10.543}, "sites": [["Bi", "16c", 0.0865, 0.0865, 0.0865], ["Ge", "12a", 0.375, 0, 0.25], ["O", "48e", 0.0383, 0.1238, 0.6804]], "relaxed_in": "r²SCAN", "starting_structure": "a measured one from the Crystallography Open Database"}, "values": {"host_band_gap_eV": 4.96, "stable_charges": [1, 0, -1], "transition_levels": [{"charges": "+1/0", "above_valence_band_eV": 0.71, "below_conduction_band_eV": 4.24}, {"charges": "0/-1", "above_valence_band_eV": 1.66, "below_conduction_band_eV": 3.3}]}, "ground_state": {"method": "r²SCAN", "program": "our DFT code", "energy_above_hull_meV_per_atom": 0, "magnetic_order": "none"}, "notes_on_the_results": {"notes": ["VASP then ran HSE06 on three of the defect's structures and on the perfect cell, with the atoms held. Those are the states that were stable in r²SCAN or might become so, and the hybrid hasn't tested any other charge. The valence-band top is the perfect cell's highest level, moved by r²SCAN's step from its k-point to the true top, and the gap of 5.0 eV is HSE06's by our DFT code. These values leave out spin–orbit coupling, which narrows the ground state's gap by 0.47 eV.", "As the Fermi level rises through the gap, the defect's charge goes from +1 to 0, then −1. (+1/0) lies 0.71 eV above the valence-band top and 4.24 eV below the conduction-band bottom. (0/−1) lies 1.66 eV above the valence-band top and 3.30 eV below the conduction-band bottom.", "Counting from the valence-band top, the study from r²SCAN's energies, in the same gap, has (+1/0) at 0.82 eV; (0/−1) at 1.68 eV.", "At a charge of −1, it has 1 Ge at 1.79 Å and 2 Bi at 2.15 to 2.37 Å, where O had 1 Ge at 1.75 Å and 1 Bi at 2.18 Å. At a charge of 0, with one unpaired electron and 80% of the atoms' spin on one N, it has 1 Ge at 1.85 Å and 1 Bi at 2.27 Å, where O had 1 Ge at 1.75 Å and 1 Bi at 2.18 Å. At a charge of +1, with two unpaired electrons and 67% of the atoms' spin on one N, it has 1 Ge at 1.89 Å and 2 Bi at 2.36 to 2.57 Å, where O had 1 Ge at 1.75 Å and 2 Bi at 2.18 to 2.61 Å.", "The remaining notes are on the crystal's structure and ground state.", "The ground state's band edges weren't searched for again with spin–orbit coupling, so its gap with that may be too wide.", "Without spin–orbit coupling, a wide gap in r²SCAN of an oxide of Bi is typically within about 10% of the measured edge of absorption."]}, "run_times": {"this_property": ["Our DFT code, HSE06 single point with band energies (38 atoms, 2×2×2 k-mesh, bands at 2 k-points): 2.6 min on 16 vCPUs (Intel Xeon).", "Our DFT code, r²SCAN single point with band energies (38 atoms, 32 k-points, bands at 4 k-points): 48 s on 4 vCPUs (Intel Xeon).", "Our DFT code, r²SCAN DFPT Γ-point phonons, permittivity and Born charges with their ground state (38 atoms, 3×3×3 k-mesh): 12 min on 16 vCPUs (Intel Xeon).", "pydefect, finite-size charge corrections, 9 runs: 2 s each on 4 vCPUs (Intel Xeon), summing to 18 s.", "Its runs, timed or not, include those on the perfect crystal, and the semilocal search for the defect's structures."]}}